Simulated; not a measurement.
{"formula": "Nb3AlC2", "space_group": "P6_3/mmc", "property": "phonon spectrum", "method": {"name": "harmonic phonons by finite displacements in r²SCAN", "program": "The DFT code for the forces and phonopy 4.13 for the interpolation, with our own scripts for the force constants and sums", "known_error": "In our tests on crystals that r²SCAN makes metals without moments, the entropy at 298 K was typically 2% from the measured one and at worst 13% too low (13 crystals), the highest optical frequency at Γ, without any longitudinal shift, typically 4% and at worst 14% (14), and the zone's boundary wasn't tested."}, "notes": ["The force constants are from frozen waves at 8 distinct wavevectors, on a superlattice that is at least 12 Å across.", "The electrons are smeared by 0.15 eV, which weakens any anomaly that comes from the Fermi surface.", "The sums over the modes are given whether or not the crystal survives to each temperature, and leave out anharmonicity, thermal expansion and the electrons' part.", "The k-points can move a metal's low modes far: in our tests a denser mesh raised one by half in one metal, and made a large imaginary one real in another.", "An instability that the Fermi surface causes between the calculated wavevectors could be missed, as could a weak one to a uniform strain.", "The Debye temperature is that of a Debye spectrum with the same mean frequency, and can lie far from the usual one, which rests on the sound waves.", "The dispersion's lines are in the reciprocal axes of the conventional cell, and run from Γ up to the wave that doubles the primitive cell. A point with * is interpolated, which is least sure for the lowest branches, and can make a real mode imaginary."], "values": {"has_imaginary_modes": false, "highest_frequency_cm-1": 658, "optical_frequencies_at_gamma_cm-1": [65, 65, 98, 103, 103, 137, 137, 156, 156, 165, 170, 170, 186, 186, 186, 186, 212, 250, 272, 340, 348, 565, 565, 565, 565, 591, 591, 591, 591, 607, 608, 633, 637], "frequencies_at_zone_boundary_cm-1": {"A": [41, 41, 41, 41, 61, 61, 121, 121, 121, 121, 164, 164, 164, 164, 186, 186, 186, 186, 190, 190, 262, 262, 345, 345, 565, 565, 565, 565, 591, 591, 591, 591, 608, 608, 634, 634], "M": [155, 157, 160, 172, 181, 189, 191, 199, 205, 209, 214, 215, 218, 227, 250, 253, 253, 261, 284, 285, 300, 305, 338, 340, 558, 560, 592, 595, 602, 603, 619, 619, 624, 624, 657, 658], "L": [156, 156, 165, 165, 186, 186, 194, 194, 208, 208, 214, 214, 223, 223, 251, 251, 258, 258, 284, 284, 303, 303, 339, 339, 559, 559, 594, 594, 603, 603, 619, 619, 624, 624, 657, 657]}, "dispersion_cm-1": {"(ζ, 0, 0)": {"ζ = 0": [0, 0, 0, 65, 65, 98, 103, 103, 137, 137, 156, 156, 165, 170, 170, 186, 186, 186, 186, 212, 250, 272, 340, 348, 565, 565, 565, 565, 591, 591, 591, 591, 607, 608, 633, 637], "ζ = 1/4": [117, 129, 134, 142, 150, 169, 169, 173, 175, 187, 193, 194, 199, 202, 205, 212, 223, 236, 237, 249, 258, 260, 340, 341, 563, 564, 594, 594, 606, 607, 617, 618, 629, 630, 643, 643], "ζ = 1/2": [155, 157, 160, 172, 181, 189, 191, 199, 205, 209, 214, 215, 218, 227, 250, 253, 253, 261, 284, 285, 300, 305, 338, 340, 558, 560, 592, 595, 602, 603, 619, 619, 624, 624, 657, 658]}, "(ζ, ζ, 0)": {"ζ = 0": [0, 0, 0, 65, 65, 98, 103, 103, 137, 137, 156, 156, 165, 170, 170, 186, 186, 186, 186, 212, 250, 272, 340, 348, 565, 565, 565, 565, 591, 591, 591, 591, 607, 608, 633, 637], "ζ = 1/3*": [146, 148, 158, 158, 218, 218, 221, 224, 224, 228, 231, 240, 245, 245, 248, 248, 263, 263, 270, 270, 276, 276, 331, 333, 585, 585, 588, 588, 600, 601, 643, 643, 644, 644, 653, 654], "ζ = 1/2": [155, 157, 160, 172, 181, 189, 191, 199, 205, 209, 214, 215, 218, 227, 250, 253, 253, 261, 284, 285, 300, 305, 338, 340, 558, 560, 592, 595, 602, 603, 619, 619, 624, 624, 657, 658]}, "(0, 0, ζ)": {"ζ = 0": [0, 0, 0, 65, 65, 98, 103, 103, 137, 137, 156, 156, 165, 170, 170, 186, 186, 186, 186, 212, 250, 272, 340, 348, 565, 565, 565, 565, 591, 591, 591, 591, 607, 608, 633, 637], "ζ = 1/4*": [21, 21, 31, 58, 58, 87, 109, 109, 132, 132, 159, 159, 168, 168, 173, 186, 186, 186, 186, 205, 254, 269, 342, 347, 565, 565, 565, 565, 591, 591, 591, 591, 607, 608, 634, 636], "ζ = 1/2": [41, 41, 41, 41, 61, 61, 121, 121, 121, 121, 164, 164, 164, 164, 186, 186, 186, 186, 190, 190, 262, 262, 345, 345, 565, 565, 565, 565, 591, 591, 591, 591, 608, 608, 634, 634]}}, "density_of_states": {"bin_width_cm-1": 40, "percent_of_modes": [0, 1, 2, 9, 16, 18, 13, 4, 6, 0, 0, 0, 0, 0, 13, 15, 5]}, "mean_frequency_cm-1": 348, "mean_frequency_by_element_cm-1": {"Nb": 216, "Al": 243, "C": 599}, "debye_temperature_of_the_mean_frequency_K": 668, "widest_gap_cm-1": 210, "branch_groups": [{"branches": 22, "range_cm-1": [0, 305], "kinetic_energy_percent": {"Nb": 79, "Al": 19}}, {"branches": 2, "range_cm-1": [331, 348], "kinetic_energy_percent": {"Al": 88, "Nb": 12}}, {"branches": 12, "range_cm-1": [558, 658], "kinetic_energy_percent": {"C": 97}}], "zero_point_energy_meV_per_atom": 64.7, "vibrational_free_energy_meV_per_atom": {"50 K": 65, "100 K": 64, "200 K": 55, "298 K": 39, "600 K": -46, "1000 K": -216}, "vibrational_entropy_J_per_K_mol_atoms": {"50 K": 0.6, "100 K": 3.9, "200 K": 12.2, "298 K": 19.2, "600 K": 34.2, "1000 K": 46.4}, "isochoric_heat_capacity_J_per_K_mol_atoms": {"50 K": 2.0, "100 K": 8.2, "200 K": 15.6, "298 K": 19.3, "600 K": 23.2, "1000 K": 24.3}, "isochoric_specific_heat_at_298_K_J_per_g_K": 0.352, "mean_on_site_force_constant_N_per_m": {"Nb": 284, "Al": 103, "C": 258}, "rms_displacement_along_one_axis_at_298_K_Å": {"Nb": 0.05, "Al": 0.082, "C": 0.059}, "rms_displacement_along_one_axis_at_0_K_Å": {"Nb": 0.031, "Al": 0.053, "C": 0.05}, "rms_displacement_by_axis_at_298_K_Å": {"Nb": {"c": 0.052, "perpendicular to c": 0.049}, "Al": {"c": 0.06, "perpendicular to c": 0.091}, "C": {"c": 0.061, "perpendicular to c": 0.058}}}, "structure": {"cell": {"a": 3.113, "c": 19.222}, "sites": [["Nb", "2a", 0, 0, 0], ["Nb", "4f", "1/3", "2/3", 0.1335], ["Al", "2b", 0, 0, 0.25], ["C", "4f", "1/3", "2/3", 0.5688]], "relaxed_in": "r²SCAN", "starting_structure": "a calculated one from the Materials Project"}, "ground_state": {"method": "r²SCAN", "program": "dft", "energy_above_hull_meV_per_atom": 0, "magnetic_order": "none"}, "notes_on_the_results": {"notes": ["The zone's boundary is listed only where a wave doubles the cell. The softest mode there has 86% of its kinetic energy on Nb, and moves the atoms mostly perpendicular to c."]}, "run_times": {"this_property": ["r²SCAN single point, 8 runs (12 atoms, 1,024 k-points): 19 s to 4.0 min each on 4 vCPUs, summing to 16 min.", "r²SCAN single point, 5 runs: from 4 s (12 atoms, 1,024 k-points) to 9 s (48 atoms, 256 k-points) on one H100 GPU, summing to 34 s.", "r²SCAN single point, 35 runs: from 71 s (24 atoms, 512 k-points) to 6.8 min (48 atoms, 256 k-points) on 16 vCPUs, summing to 1.7 h.", "phonopy, phonon spectrum and thermal properties from given force constants (12 atoms): 3 s on 4 vCPUs (Intel Xeon).", "phonopy, phonon density of states from given force constants (12 atoms): 2 s on 4 vCPUs (AMD EPYC).", "phonopy, phonon dispersion from given force constants (12 atoms): 2 s on 4 vCPUs (AMD EPYC).", "Together these used 28 vCPU-hours and 34 s of an H100."]}}